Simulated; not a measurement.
{"material": "amorphous Si₄₁H₃₈N₂₁ at 2.170 g/cm³", "nominal_atomic_percent": {"H": 38.0, "N": 21.0, "Si": 41.0}, "how_its_cells_were_made": "Learned potentials (NEPs) cooled 6 melts of about 137 atoms (starting temperature 2900 to 3500 K) at 6.3 to 7.7 K/ps, at the stated density. Of several coolings of each, the amorphous one of lowest energy was annealed by the learned potential PET-MAD. The amorphous ones were 4 from NEP89 and 2 from the NEP fitted to PBEsol. VASP, in r²SCAN+rVV10 without spin, then relaxed each glass's atoms at 0 K. Springs hindered gas molecules from forming while it was hot. The density is an input. So fast a quench leaves far more dangling bonds than a real film has, and the composition may really crystallise or unmix.", "cell": "Number 3 of 6. One cell's values scatter about the glass's.", "atoms_in_the_cell": {"H": 52, "N": 28, "Si": 56}, "structure": {"method": "A learned potential's quench, last relaxed in r²SCAN+rVV10 by our DFT code.", "cubic_cell_side_angstrom": 11.557, "positions_angstrom": {"H": [[5.02, 2.03, 8.91], [4.95, 6.74, 8.13], [8.42, 6.79, 9.67], [6.6, 2.97, 7.76], [4.59, 4.45, 7.47], [6.57, 0.6, 9.18], [3.19, 10.49, 5.01], [3.35, 6.29, 9.43], [8.82, 5.07, 10.97], [2.44, 3.31, 2.58], [0.89, 9.75, 9.75], [10.96, 0.16, 9.53], [6.81, 5.31, 7.93], [10.77, 5.99, 0.59], [10.88, 1.96, 7.43], [3.57, 10.43, 9.08], [3.95, 8.17, 5.44], [3.66, 11.29, 10.81], [3.59, 8.85, 3.12], [10.66, 5.89, 9.84], [2.55, 10.73, 7.04], [3.95, 3.93, 4.31], [0.03, 1.15, 3.85], [2.89, 9.51, 0.97], [9.31, 4.54, 1.86], [1.05, 1.33, 6.16], [2.95, 6.43, 6.05], [10.81, 10.61, 6.94], [9.41, 7.83, 1.19], [1.18, 0.63, 8.66], [7.53, 8.93, 4.83], [7.14, 7.69, 8.37], [4.48, 1.39, 4.78], [3.82, 8.56, 9.64], [11.55, 7.84, 3.39], [3.24, 8.43, 7.46], [10.0, 11.55, 5.32], [1.34, 2.78, 7.35], [7.7, 0.42, 1.8], [8.11, 8.61, 6.86], [7.83, 8.48, 11.24], [11.02, 2.85, 10.03], [2.4, 5.61, 3.82], [2.48, 3.07, 5.18], [8.14, 6.02, 6.69], [4.27, 4.93, 2.2], [10.36, 10.19, 2.68], [2.27, 2.89, 0.14], [7.68, 3.37, 0.53], [2.52, 4.49, 7.9], [0.86, 11.06, 5.48], [7.48, 4.59, 2.54]], "N": [[10.31, 8.4, 10.37], [11.36, 4.55, 7.83], [1.49, 10.31, 3.1], [10.05, 0.57, 9.36], [11.38, 3.46, 5.29], [9.24, 5.1, 4.57], [11.53, 5.32, 3.0], [1.96, 7.52, 2.08], [0.98, 1.49, 3.67], [0.01, 6.25, 5.56], [10.03, 8.62, 5.19], [1.56, 7.47, 10.8], [8.4, 2.87, 9.58], [10.05, 10.18, 7.45], [1.95, 5.3, 1.08], [0.02, 0.54, 1.4], [8.08, 0.84, 7.56], [1.41, 8.55, 5.51], [9.44, 1.74, 0.26], [8.14, 10.0, 9.31], [9.33, 10.55, 0.32], [11.48, 3.47, 0.9], [2.83, 0.61, 1.49], [1.32, 4.79, 10.05], [1.28, 6.89, 7.98], [0.36, 9.43, 0.77], [8.94, 3.48, 6.85], [10.14, 7.25, 7.72]], "Si": [[5.4, 2.17, 2.07], [2.53, 6.86, 0.56], [5.11, 8.62, 10.37], [3.0, 1.26, 11.38], [3.85, 3.66, 2.86], [8.8, 9.28, 4.09], [1.31, 3.86, 8.51], [9.85, 7.03, 9.41], [3.85, 10.95, 7.72], [5.39, 5.34, 8.35], [8.33, 0.43, 0.45], [6.47, 0.73, 10.63], [10.97, 4.97, 4.58], [1.18, 2.38, 5.14], [8.2, 4.74, 5.96], [10.7, 4.87, 1.56], [6.75, 9.06, 8.76], [0.41, 8.77, 10.75], [5.54, 4.72, 10.6], [9.8, 2.05, 10.18], [4.47, 11.55, 1.98], [4.01, 1.68, 7.88], [6.01, 7.57, 2.13], [8.78, 0.15, 4.46], [1.71, 9.18, 1.82], [4.94, 9.45, 3.1], [5.0, 10.71, 11.43], [5.06, 2.48, 11.35], [11.52, 7.84, 4.86], [2.3, 7.59, 6.71], [10.75, 10.56, 1.3], [8.92, 9.35, 10.73], [7.09, 0.42, 6.16], [10.64, 2.01, 1.43], [7.99, 2.54, 7.94], [6.16, 4.08, 5.07], [1.77, 10.12, 4.82], [5.27, 2.03, 5.89], [6.05, 6.4, 4.3], [4.92, 6.75, 0.21], [2.02, 1.75, 9.17], [1.32, 4.1, 0.06], [11.43, 6.17, 7.29], [9.04, 11.19, 8.37], [1.55, 5.92, 2.65], [9.27, 2.14, 3.41], [9.57, 8.64, 6.85], [7.2, 3.12, 3.16], [1.88, 6.37, 9.51], [1.41, 0.4, 2.43], [5.83, 10.06, 6.86], [8.2, 5.98, 3.54], [8.39, 7.84, 2.27], [5.38, 8.5, 5.21], [7.78, 4.03, 10.77], [10.66, 3.3, 6.88]]}}, "density": {"method": "It's an input.", "g_per_cm3": 2.17}, "pressure": {"method": "The static pressure at that density, in r²SCAN+rVV10 by our DFT code.", "known_error": "It was within 1.5 GPa of VASP's in 19 films. It depends on the quench, and isn't a prediction of a deposited film's stress.", "gpa": 2.7}, "thermal_conductivity": {"method": "Calculated by the harmonic theory of Allen and Feldman, in r²SCAN+rVV10 without spin, by our plane-wave PAW DFT code. That relaxed the cell's atoms again at its volume, to 0.003 eV/Å, and found its force constants by perturbation theory, at 500 eV and the k-point (¼, ¼, ¼). They were interpolated to 4×4×4 wavevectors. The long-ranged forces of the Born charges are left out in this cell, where the filled and empty levels at that k-point, which may be a defect's, lie within 0.5 eV, and the levels there are smeared by 0.05 eV. A mode's diffusivity sums its couplings to the others by the heat flux, and we gave that sum's delta function a Gaussian's standard deviation of 1.5 meV, which is four spacings of the lower half of the modes. The modes have Bose–Einstein statistics, and the structure is frozen at every temperature. Anharmonicity, the long free paths of sound waves, any electrons' heat and a film's interfaces are left out.", "known_error": "It failed its check, and can read far too low. For 17 films of silicon nitride, silicon and carbon at room temperature, it gave a median 0.7 of the measured value, and 0.4 to 1.0 for eight in ten. It told them apart no better than one constant does. Hydrogenated silicon came out at a third of the measured value, and a bulk diamond-like carbon at under a tenth. Three carbon films read 0.8 to 1.5 at room temperature, and 0.4 to 0.9 at 100 K.", "at_300_k_w_per_m_k": 0.659, "along_x_y_and_z_at_300_k_w_per_m_k": [0.521, 0.742, 0.714], "by_temperature_w_per_m_k": {"100 K": 0.338, "150 K": 0.466, "200 K": 0.553, "250 K": 0.614, "300 K": 0.659, "400 K": 0.718, "500 K": 0.754, "600 K": 0.776}}, "run_times": ["r²SCAN+rVV10 relaxation, perturbation theory and Allen–Feldman sums in our DFT code (136 atoms): 1,748 s on 16 vCPUs (AMD EPYC)."]}